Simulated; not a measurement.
{"formula": "VSb2Se4", "space_group": "C2/m", "property": "refractive index and optical absorption", "method": {"name": "r²SCAN+rVV10 by independent particles, moved to HSE06's gap, without excitons, local fields, phonons or spin–orbit coupling", "program": "dft", "known_error": "We have no test on magnets, and in our tests on 54 other crystals with direct gaps over 1.2 eV, it missed the refractive index measured below the gap by 3% on average."}, "notes": ["Spin–orbit coupling, which is left out, may change the gap and this spectrum.", "HSE06 can open a false gap in a magnetic chalcogenide, pnictide or intermetallic compound of V, Cr, Fe, Co or Ni that is really a metal, or make a real gap far too wide: in one of our tests three times the measured one.", "The onsets share the error of HSE06's gap. In our tests on 44 magnetic insulators of 3d metals, HSE06 missed the measured gap, mostly an edge of absorption, by 0.7 eV on average, and was usually too wide.", "Coordinates of k are in the reciprocal axes of the conventional cell.", "The remaining notes are on the crystal's structure and ground state.", "Without a U, the gap in r²SCAN+rVV10 of a compound with moments on an open d shell can be several times too narrow.", "r²SCAN+rVV10 can choose the wrong magnetic order, or give one to a crystal that really has none."], "caution": "Some of these results are doubtful; see the notes after them.", "values": {"refractive_index_at_long_wavelengths": 3.28, "electronic_permittivity": 10.8, "refractive_index_at_589_nm": 3.7, "refractive_index_at_589_nm_by_polarisation": {"nearly perpendicular to the ab plane": 3.28, "at 5° from a": 3.76, "along b": 4.01}, "birefringence_at_long_wavelengths": 0.373, "birefringence_at_589_nm": 0.739, "abbe_number": null, "onset_of_direct_absorption_at_1_per_μm_eV": 1.41, "onset_above_band_gap_eV": 0.2, "onset_of_direct_absorption_at_10_per_μm_eV": 1.92, "direct_absorption_at_589_nm_per_μm": 13, "efficiency_of_an_ideal_solar_cell_0.5_μm_thick_by_direct_absorption_percent": 27.8}, "structure": {"cell": {"a": 13.001, "b": 3.927, "c": 15.703, "beta": 114.04}, "sites": [["V", "2a", 0, 0, 0], ["V", "2c", 0, 0, 0.5], ["Sb", "4i", 0.2313, 0, 0.3738], ["Sb", "4i", 0.3569, 0, 0.1335], ["Se", "4i", 0.0122, 0, 0.1703], ["Se", "4i", 0.1593, 0, 0.6738], ["Se", "4i", 0.3493, 0, 0.9637], ["Se", "4i", 0.3926, 0, 0.5427]], "relaxed_in": "r²SCAN+rVV10", "starting_structure": "a guess, made by putting other elements into another crystal's structure, and relaxing or resizing it with learned potentials"}, "ground_state": {"method": "r²SCAN+rVV10", "program": "dft", "energy_above_hull_meV_per_atom": 43, "magnetic_order": "ferromagnetic"}, "notes_on_the_results": {"notes": ["Every transition is moved up by 0.82 eV, which makes the least direct gap 1.24 eV, as in HSE06. The band gap in HSE06 is 1.21 eV, and without phonons nothing is absorbed between the two.", "The transition across r²SCAN+rVV10's least direct gap, at a point near k = (0.56, 0, −0.68), is weak: its Kane energy 2|p|²/m is 0.07 eV, as a mean over polarisations. The first transition at that point whose mean Kane energy is 1 eV or more lies 1.18 eV higher.", "Some polarisation reaches 1 per μm at 1.29 eV, and at 1.55 eV all of them do, a spread of 0.26 eV. The first polarisation lies perpendicular to the bc plane and the last at 9° from a, 13° apart.", "Up to 8 eV, the mean ε₂, smoothed by 0.1 eV, has a peak of 16 at 4.1 eV.", "Light of 589 nm lies above the direct gap, so the index there is the real part of a complex one, which we haven't tested and which can change fast with the wavelength. The mean index doesn't rise from 656 nm to 486, where it is 3.85 and 3.67, so it has no Abbe number.", "Sunlight (AM1.5G) offers 39.3 mA/cm² above the band gap of 1.21 eV, of which a film 500 nm thick on a mirror, with no reflection at its front, absorbs 33.0. With only the radiative loss of a perfect absorber with that gap, a film's efficiency would be 27.8%. That is as uncertain as the absorption near the edge.", "The shift exceeds the gap that it corrects, so the strength of the absorption near the edge is uncertain. Where that absorption is strong, the index is uncertain too, even at long wavelengths. In a magnet one shift for all transitions is crude, and those within an ion's own shell, which colour many such crystals, are missing. Local fields would lower the index and the absorption most for light polarised perpendicular to its chains. If p, d or f levels of Sb form a band edge, spin–orbit coupling mixes them, which can brighten a weak or forbidden transition, though not one that parity forbids, and can shrink the spread between polarisations."]}, "run_times": {"this_property": ["HSE06 single point with band energies (14 atoms, 36 k-points, bands at 11 k-points, spin-polarised): 2.4 min on 16 vCPUs (Intel Xeon).", "r²SCAN+rVV10 single point with independent-particle optics (14 atoms, 120 k-points, 60-point k-mesh for the optics, 187 bands, k·p interpolation between the k-points, spin-polarised): 75 s on 16 vCPUs (AMD EPYC).", "r²SCAN+rVV10 single point with independent-particle optics (14 atoms, 120 k-points, 1 k-point for the optics, 29 empty bands, spin-polarised): 70 s on 16 vCPUs (AMD EPYC).", "Together these used 76 vCPU-minutes."]}}